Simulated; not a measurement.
{"material": "Pd₃Sn on Si(001)", "family": "metallic compounds on silicon and germanium", "design": {"semiconductor": "Si", "face": "(001)", "contact": "Pd3Sn"}, "name": "Pd₃Sn on Si(001)", "semiconductor": "Si", "semiconductor_face": "(001)", "contact": "Pd3Sn", "contact_structure": "relaxed from COD 9004160", "contact_space_group": "Pm-3m", "spin": "none, so any magnetic order is left out", "terminating_element": null, "segregated_element": null, "method": "Periodic cells of alternating semiconductor and contact, each with two interfaces and its own orientation of the contact, which takes the strain. The learned potential PET-MAD chose each cell's endings and arrangement. Our DFT code then relaxed all but the semiconductor's middle in r²SCAN (PAW, 480 eV). A barrier joins r²SCAN's Fermi level to the bulk's HSE06 band edges through the electrostatic potential in that middle, with spin–orbit coupling in the valence edge. It and the interface energy are means of the cell's two interfaces. The interface energy is against the bulk semiconductor and the strained contact, whose strain energy is the learned potential's, at the chemical potentials given, which are in the middle of any range that is left free, and against the pure element for any added atoms. That with no reservoir has each cell at the potentials that favour it least, of those that the two crystals allow. A relaxation has settled once its forces are under 0.12 eV/Å and the next step promises under 0.03 eV, or once they are under 0.35 eV/Å and two steps have gained under 0.03 eV.", "check_against_measurements": {"summary": "This method failed its comparison with measurements on such contacts. Against published barriers of 12 compound contacts on Si and Ge, half of them sputtered nitrides and most with one reading, it was 0.30 eV off (root mean square). The difference between two contacts was 0.36 eV off, which is worse than the 0.26 eV of predicting none, and had the right sign in only 7 of 18 pairs that differ by 0.2 eV or more. Three of the nitrides, including the worst miss, had an amorphous layer at the interface, which the calculation lacks, but it fails without them too. SiGe and interface energies are unchecked. So these values are this method's, and aren't known to be a real contact's.", "properties": {}}, "notes": ["every interface is clean and at 0 K; the search lets the outer 3 to 4 Å of each crystal mix, which for a reactive metal can take up most or all of the contact, as that may be only 11 Å thick", "the search is short and can miss the lowest arrangement, and the barriers have no image lowering or band bending", "the k-mesh is shifted to leave out the zone's centre, so states at a band's very edge aren't sampled; a negative barrier means that the Fermi level lies in the band, and its size is rough", "VASP supplied the band edges' small steps from the k-mesh to the true extrema, and the spin–orbit shift"], "caution": "Some of these results are doubtful; see the notes after them.", "electron_barrier_eV": 0.55, "hole_barrier_eV": 0.57, "hse06_band_gap_eV": 1.12, "interface_energy_J_per_m2": -0.01, "interface_energy_with_no_reservoir_J_per_m2": 0.42, "values_are": "means over the cells", "cells_without_a_result": 0, "barrier_standard_error_eV": 0.07, "barrier_standard_error_is": "from the 0.14 eV by which such a contact's cells usually scatter", "chemical_potentials_against_the_elements_eV": {"Si": 0.0, "Pd": -0.36, "Sn": -1.08}, "cells": [{"contact_face": "(110)", "contact_strains_percent": [1.9, -3.9], "area_angstrom2": 88.8, "formula": "Pd58Si104Sn16", "electron_barrier_eV": 0.58, "hole_barrier_eV": 0.53, "interface_energy_J_per_m2": -0.07, "k_mesh": [4, 2, 1], "largest_force_eV_per_angstrom": 0.102, "relaxation_settled": true, "thickest_mixed_layer_angstrom": 2.1, "contact_atoms": 74, "contact_atoms_over_3.6_angstrom_from_the_semiconductors": 30, "structure_from_the_learned_potential": {"lattice_angstrom": [[7.693, 0.0, 0.0], [0.0, 11.539, 0.0], [-0.617, -1.303, 36.167]], "species": ["Pd", "Pd", "Pd", "Pd", "Pd", "Pd", "Pd", "Pd", "Sn", "Sn", "Sn", "Sn", "Pd", "Pd", "Si", "Si", "Si", "Si", "Pd", "Pd", "Pd", "Pd", "Pd", "Pd", "Pd", "Pd", "Pd", "Pd", "Pd", "Si", "Si", "Si", "Si", "Si", "Si", "Si", "Si", "Si", "Si", "Si", "Si", "Si", "Si", "Si", "Si", "Si", "Si", "Si", "Si", "Si", "Si", "Si", "Si", "Si", "Si", "Si", "Si", "Si", "Si", "Si", "Si", "Si", "Si", "Si", "Si", "Si", "Si", "Si", "Si", "Si", "Si", "Si", "Si", "Si", "Si", "Si", "Si", "Si", "Si", "Si", "Si", "Si", "Si", "Si", "Si", "Si", "Si", "Si", "Si", "Si", "Si", "Si", "Si", "Si", "Si", "Si", "Si", "Si", "Si", "Si", "Si", "Si", "Si", "Si", "Si", "Si", "Si", "Si", "Si", "Si", "Si", "Si", "Si", "Si", "Si", "Si", "Si", "Si", "Si", "Si", "Si", "Si", "Si", "Si", "Si", "Pd", "Pd", "Pd", "Pd", "Pd", "Pd", "Pd", "Pd", "Si", "Si", "Pd", "Si", "Si", "Pd", "Pd", "Pd", "Pd", "Sn", "Sn", "Sn", "Sn", "Pd", "Pd", "Pd", "Pd", "Pd", "Pd", "Pd", "Pd", "Pd", "Pd", "Pd", "Pd", "Sn", "Sn", "Sn", "Sn", "Pd", "Pd", "Pd", "Pd", "Pd", "Pd", "Pd", "Pd", "Pd", "Pd", "Pd", "Pd", "Sn", "Sn", "Sn", "Sn"], "cartesian_positions_angstrom": [[4.557, 9.142, -15.246], [0.752, 3.347, -15.246], [0.516, 9.22, -15.181], [4.584, 6.314, -15.179], [0.499, 6.472, -15.157], [4.251, 0.59, -15.084], [4.288, 3.437, -15.038], [0.842, 0.554, -14.998], [6.507, 4.7, -14.066], [6.263, 10.683, -13.925], [2.317, 4.997, -13.874], [2.558, 10.417, -13.843], [6.384, 1.914, -13.836], [2.632, 7.75, -13.794], [5.013, 7.775, -13.286], [0.952, 2.322, -13.032], [0.433, 8.085, -12.99], [4.466, 2.625, -12.697], [2.8, 1.012, -12.354], [4.446, 4.995, -12.392], [0.221, 0.168, -12.091], [6.71, 6.488, -12.122], [6.425, 9.246, -11.615], [5.239, 0.362, -11.461], [7.008, 3.358, -11.517], [1.712, 6.39, -11.432], [1.824, 9.357, -11.381], [2.399, 3.543, -11.262], [4.14, 7.706, -11.147], [4.053, 10.044, -10.473], [7.636, 5.274, -10.241], [3.764, 1.812, -10.185], [3.762, 5.473, -10.175], [7.652, 1.519, -10.076], [0.114, 10.482, -10.013], [5.831, 9.664, -8.927], [2.115, 9.727, -8.916], [5.737, 5.711, -8.888], [5.701, 1.915, -8.828], [1.838, 5.756, -8.863], [1.885, 1.909, -8.798], [5.794, 7.696, -7.569], [1.93, 7.748, -7.565], [5.75, 11.53, -7.461], [5.752, 3.843, -7.457], [1.897, 3.85, -7.465], [1.974, 0.006, -7.432], [3.866, -0.003, -6.078], [3.829, 3.845, -6.115], [3.857, 7.698, -6.172], [0.005, -0.004, -6.125], [-0.015, 3.842, -6.107], [0.013, 7.706, -6.16], [3.846, 1.923, -4.76], [3.846, 5.77, -4.76], [3.846, 9.616, -4.76], [0.0, 1.923, -4.76], [0.0, 5.77, -4.76], [0.0, 9.616, -4.76], [5.77, 9.616, -3.4], [5.77, 1.923, -3.4], [5.77, 5.77, -3.4], [1.923, 9.616, -3.4], [1.923, 1.923, -3.4], [1.923, 5.77, -3.4], [5.77, 11.539, -2.04], [5.77, 3.846, -2.04], [5.77, 7.693, -2.04], [1.923, 11.539, -2.04], [1.923, 3.846, -2.04], [1.923, 7.693, -2.04], [0.0, 7.693, -0.68], [0.0, 0.0, -0.68], [0.0, 3.846, -0.68], [3.846, 7.693, -0.68], [3.846, 0.0, -0.68], [3.846, 3.846, -0.68], [0.0, 9.616, 0.68], [0.0, 1.923, 0.68], [0.0, 5.77, 0.68], [3.846, 9.616, 0.68], [3.846, 1.923, 0.68], [3.846, 5.77, 0.68], [1.923, 5.77, 2.04], [1.923, 9.616, 2.04], [1.923, 1.923, 2.04], [5.77, 5.77, 2.04], [5.77, 9.616, 2.04], [5.77, 1.923, 2.04], [1.923, 7.693, 3.4], [1.923, 11.539, 3.4], [1.923, 3.846, 3.4], [5.77, 7.693, 3.4], [5.77, 11.539, 3.4], [5.77, 3.846, 3.4], [3.846, 3.846, 4.76], [3.846, 7.693, 4.76], [3.846, 0.0, 4.76], [0.0, 3.846, 4.76], [0.0, 7.693, 4.76], [0.0, 0.0, 4.76], [3.845, 5.775, 6.118], [3.844, 9.611, 6.159], [3.844, 1.905, 6.13], [7.692, 5.78, 6.046], [7.693, 9.628, 6.174], [7.691, 1.915, 6.13], [1.867, 5.791, 7.409], [5.824, 5.789, 7.41], [5.767, 1.889, 7.496], [1.922, 1.892, 7.496], [5.755, 9.625, 7.567], [1.935, 9.628, 7.569], [5.793, 3.876, 8.752], [1.897, 3.878, 8.752], [1.845, 7.638, 8.87], [5.845, 7.637, 8.87], [5.766, 0.034, 8.975], [1.923, 0.038, 8.977], [3.844, 4.43, 9.928], [3.843, 6.822, 9.947], [7.69, 3.611, 10.114], [3.845, 0.834, 10.392], [7.69, 7.231, 10.439], [7.689, 0.013, 10.456], [6.307, 1.904, 11.349], [1.307, 5.273, 11.345], [2.248, 7.986, 11.337], [5.438, 7.987, 11.338], [1.384, 1.904, 11.343], [6.377, 5.274, 11.334], [2.335, 10.79, 11.358], [5.351, 10.792, 11.364], [3.847, 2.948, 11.762], [7.69, 9.399, 11.796], [3.843, 5.59, 12.154], [7.694, 3.583, 12.744], [3.844, 9.372, 12.774], [5.451, 3.486, 13.478], [2.242, 3.484, 13.478], [1.597, 9.372, 13.628], [6.089, 9.373, 13.629], [5.774, 0.666, 13.778], [1.918, 0.662, 13.764], [1.868, 6.529, 13.763], [5.824, 6.524, 13.756], [7.696, 4.936, 14.925], [7.696, 2.19, 14.985], [3.846, 7.982, 15.007], [3.844, 10.738, 15.023], [3.839, 5.069, 15.112], [3.844, 2.066, 15.227], [7.689, 10.875, 15.279], [7.688, 7.836, 15.249], [1.938, 6.453, 16.578], [1.935, 0.688, 16.62], [5.756, 6.429, 16.565], [5.759, 0.7, 16.642], [1.929, 3.573, 16.56], [1.916, 9.35, 16.607], [5.765, 3.572, 16.542], [5.773, 9.355, 16.6], [3.835, 2.129, 18.124], [3.863, 7.902, 17.989], [7.709, 2.145, 17.991], [7.669, 7.906, 18.073], [3.838, 4.995, 18.02], [3.845, 10.766, 18.035], [7.704, 5.01, 17.967], [7.69, 10.807, 18.154], [1.908, 3.641, 19.491], [1.936, 9.275, 19.474], [5.804, 3.554, 19.424], [5.753, 9.417, 19.516], [1.951, 0.665, 19.423], [1.918, 6.44, 19.467], [5.728, 0.678, 19.526], [5.763, 6.445, 19.382]]}, "structure_relaxed_in_r2scan": {"lattice_angstrom": [[7.693, 0.0, 0.0], [0.0, 11.539, 0.0], [-0.542, -1.297, 36.093]], "species": ["Pd", "Pd", "Pd", "Pd", "Pd", "Pd", "Pd", "Pd", "Sn", "Sn", "Sn", "Sn", "Pd", "Pd", "Si", "Si", "Si", "Si", "Pd", "Pd", "Pd", "Pd", "Pd", "Pd", "Pd", "Pd", "Pd", "Pd", "Pd", "Si", "Si", "Si", "Si", "Si", "Si", "Si", "Si", "Si", "Si", "Si", "Si", "Si", "Si", "Si", "Si", "Si", "Si", "Si", "Si", "Si", "Si", "Si", "Si", "Si", "Si", "Si", "Si", "Si", "Si", "Si", "Si", "Si", "Si", "Si", "Si", "Si", "Si", "Si", "Si", "Si", "Si", "Si", "Si", "Si", "Si", "Si", "Si", "Si", "Si", "Si", "Si", "Si", "Si", "Si", "Si", "Si", "Si", "Si", "Si", "Si", "Si", "Si", "Si", "Si", "Si", "Si", "Si", "Si", "Si", "Si", "Si", "Si", "Si", "Si", "Si", "Si", "Si", "Si", "Si", "Si", "Si", "Si", "Si", "Si", "Si", "Si", "Si", "Si", "Si", "Si", "Si", "Si", "Si", "Si", "Si", "Pd", "Pd", "Pd", "Pd", "Pd", "Pd", "Pd", "Pd", "Si", "Si", "Pd", "Si", "Si", "Pd", "Pd", "Pd", "Pd", "Sn", "Sn", "Sn", "Sn", "Pd", "Pd", "Pd", "Pd", "Pd", "Pd", "Pd", "Pd", "Pd", "Pd", "Pd", "Pd", "Sn", "Sn", "Sn", "Sn", "Pd", "Pd", "Pd", "Pd", "Pd", "Pd", "Pd", "Pd", "Pd", "Pd", "Pd", "Pd", "Sn", "Sn", "Sn", "Sn"], "cartesian_positions_angstrom": [[4.422, 9.15, -15.196], [0.728, 3.405, -15.056], [0.422, 9.144, -15.079], [4.473, 6.318, -15.142], [0.455, 6.378, -15.067], [4.24, 0.546, -15.145], [4.176, 3.43, -14.95], [0.639, 0.551, -15.033], [6.364, 4.761, -13.876], [6.165, 10.659, -13.896], [2.409, 5.014, -13.647], [2.417, 10.537, -13.792], [6.303, 1.992, -13.773], [2.505, 7.769, -13.733], [4.888, 7.803, -13.254], [0.957, 2.207, -12.97], [0.252, 7.875, -12.873], [4.051, 1.813, -13.109], [2.629, 0.72, -11.623], [4.492, 4.02, -12.03], [0.116, 0.127, -12.13], [6.335, 6.402, -11.8], [6.323, 9.221, -11.573], [5.262, 0.472, -11.375], [6.994, 3.163, -11.332], [1.576, 6.45, -11.367], [1.669, 9.373, -11.393], [1.986, 3.573, -11.192], [3.957, 7.829, -11.154], [3.912, 10.16, -10.513], [7.698, 5.134, -10.195], [3.998, 2.289, -10.308], [3.862, 5.576, -10.304], [7.794, 1.396, -9.98], [0.046, 10.452, -9.965], [5.732, 9.663, -8.956], [2.06, 9.684, -8.916], [5.787, 5.729, -8.9], [5.795, 1.948, -8.819], [1.924, 5.772, -8.899], [2.088, 1.935, -8.854], [5.786, 7.706, -7.57], [1.934, 7.73, -7.548], [5.751, 11.539, -7.481], [5.803, 3.861, -7.452], [1.942, 3.857, -7.49], [2.033, 0.015, -7.469], [3.888, -0.007, -6.074], [3.86, 3.847, -6.121], [3.861, 7.694, -6.164], [0.033, 0.003, -6.159], [0.031, 3.851, -6.11], [0.006, 7.708, -6.16], [3.846, 1.923, -4.76], [3.846, 5.77, -4.76], [3.846, 9.616, -4.76], [0.0, 1.923, -4.76], [0.0, 5.77, -4.76], [0.0, 9.616, -4.76], [5.77, 9.616, -3.4], [5.77, 1.923, -3.4], [5.77, 5.77, -3.4], [1.923, 9.616, -3.4], [1.923, 1.923, -3.4], [1.923, 5.77, -3.4], [5.77, 11.539, -2.04], [5.77, 3.846, -2.04], [5.77, 7.693, -2.04], [1.923, 11.539, -2.04], [1.923, 3.846, -2.04], [1.923, 7.693, -2.04], [0.0, 7.693, -0.68], [0.0, 0.0, -0.68], [0.0, 3.846, -0.68], [3.846, 7.693, -0.68], [3.846, 0.0, -0.68], [3.846, 3.846, -0.68], [0.0, 9.616, 0.68], [0.0, 1.923, 0.68], [0.0, 5.77, 0.68], [3.846, 9.616, 0.68], [3.846, 1.923, 0.68], [3.846, 5.77, 0.68], [1.923, 5.77, 2.04], [1.923, 9.616, 2.04], [1.923, 1.923, 2.04], [5.77, 5.77, 2.04], [5.77, 9.616, 2.04], [5.77, 1.923, 2.04], [1.923, 7.693, 3.4], [1.923, 11.539, 3.4], [1.923, 3.846, 3.4], [5.77, 7.693, 3.4], [5.77, 11.539, 3.4], [5.77, 3.846, 3.4], [3.846, 3.846, 4.76], [3.846, 7.693, 4.76], [3.846, 0.0, 4.76], [0.0, 3.846, 4.76], [0.0, 7.693, 4.76], [0.0, 0.0, 4.76], [3.845, 5.778, 6.123], [3.846, 9.61, 6.153], [3.846, 1.903, 6.135], [7.692, 5.785, 6.045], [7.69, 9.631, 6.175], [7.692, 1.915, 6.132], [1.864, 5.795, 7.415], [5.826, 5.797, 7.414], [5.77, 1.895, 7.504], [1.921, 1.893, 7.505], [5.75, 9.628, 7.566], [1.938, 9.626, 7.563], [5.824, 3.886, 8.752], [1.864, 3.884, 8.754], [1.84, 7.65, 8.871], [5.85, 7.652, 8.87], [5.77, 0.027, 8.976], [1.92, 0.022, 8.974], [3.844, 4.415, 9.889], [3.845, 6.82, 9.922], [7.689, 3.574, 10.168], [3.846, 0.793, 10.365], [7.689, 7.177, 10.451], [7.692, 0.01, 10.462], [6.311, 1.856, 11.399], [1.31, 5.248, 11.372], [2.222, 7.965, 11.32], [5.463, 7.961, 11.322], [1.378, 1.861, 11.405], [6.382, 5.248, 11.382], [2.306, 10.755, 11.345], [5.381, 10.749, 11.347], [3.842, 2.916, 11.718], [7.686, 9.376, 11.854], [3.844, 5.559, 12.129], [7.69, 3.534, 12.754], [3.842, 9.342, 12.717], [5.437, 3.459, 13.465], [2.249, 3.475, 13.464], [1.634, 9.364, 13.637], [6.048, 9.362, 13.641], [5.759, 0.654, 13.822], [1.921, 0.644, 13.818], [1.895, 6.507, 13.783], [5.786, 6.517, 13.778], [7.683, 4.932, 14.924], [7.695, 2.19, 14.987], [3.834, 7.99, 15.055], [3.846, 10.726, 15.042], [3.849, 5.042, 15.1], [3.838, 2.09, 15.25], [7.679, 10.866, 15.27], [7.693, 7.807, 15.217], [1.947, 6.427, 16.568], [1.938, 0.68, 16.631], [5.734, 6.44, 16.566], [5.748, 0.702, 16.636], [1.933, 3.562, 16.596], [1.882, 9.339, 16.638], [5.749, 3.568, 16.594], [5.792, 9.321, 16.634], [3.839, 2.122, 18.165], [3.83, 7.886, 18.0], [7.698, 2.154, 17.997], [7.682, 7.871, 18.065], [3.846, 4.981, 18.024], [3.851, 10.751, 18.022], [7.685, 5.01, 17.944], [7.665, 10.811, 18.13], [1.889, 3.637, 19.491], [1.893, 9.289, 19.468], [5.826, 3.544, 19.495], [5.766, 9.346, 19.482], [1.903, 0.683, 19.421], [1.89, 6.429, 19.453], [5.754, 0.708, 19.505], [5.765, 6.429, 19.398]]}}, {"contact_face": "(110)", "contact_strains_percent": [1.9, -3.9], "area_angstrom2": 88.8, "formula": "Pd59Si104Sn16", "electron_barrier_eV": 0.61, "hole_barrier_eV": 0.51, "interface_energy_J_per_m2": 0.09, "rough_electron_barriers_at_the_semiconductors_upper_and_lower_faces_from_the_field_in_its_middle_eV": [0.56, 0.66], "depth_of_the_deepest_atom_whose_bonding_differs_from_the_bulks_angstrom": 4.1, "k_mesh": [6, 2, 1], "largest_force_eV_per_angstrom": 0.09, "relaxation_settled": true, "thickest_mixed_layer_angstrom": 4.1, "contact_atoms": 75, "contact_atoms_over_3.6_angstrom_from_the_semiconductors": 25, "structure_from_the_learned_potential": {"lattice_angstrom": [[3.846, 3.846, 0.0], [-11.539, 11.539, 0.0], [-2.681, 4.277, 36.336]], "species": ["Pd", "Pd", "Pd", "Pd", "Pd", "Pd", "Pd", "Pd", "Sn", "Sn", "Sn", "Sn", "Pd", "Pd", "Pd", "Si", "Si", "Si", "Pd", "Si", "Pd", "Pd", "Pd", "Pd", "Si", "Pd", "Pd", "Pd", "Pd", "Si", "Si", "Si", "Si", "Pd", "Si", "Pd", "Si", "Si", "Si", "Si", "Si", "Si", "Si", "Si", "Si", "Si", "Si", "Si", "Si", "Si", "Si", "Si", "Si", "Si", "Si", "Si", "Si", "Si", "Si", "Si", "Si", "Si", "Si", "Si", "Si", "Si", "Si", "Si", "Si", "Si", "Si", "Si", "Si", "Si", "Si", "Si", "Si", "Si", "Si", "Si", "Si", "Si", "Si", "Si", "Si", "Si", "Si", "Si", "Si", "Si", "Si", "Si", "Si", "Si", "Si", "Si", "Si", "Si", "Si", "Si", "Si", "Si", "Si", "Si", "Si", "Si", "Si", "Si", "Si", "Si", "Si", "Si", "Si", "Si", "Si", "Si", "Si", "Si", "Si", "Si", "Si", "Si", "Si", "Si", "Si", "Pd", "Pd", "Si", "Pd", "Pd", "Pd", "Pd", "Pd", "Si", "Pd", "Pd", "Pd", "Si", "Si", "Si", "Pd", "Pd", "Pd", "Sn", "Sn", "Sn", "Sn", "Pd", "Pd", "Pd", "Pd", "Pd", "Pd", "Pd", "Pd", "Pd", "Sn", "Pd", "Sn", "Pd", "Sn", "Pd", "Sn", "Pd", "Pd", "Pd", "Pd", "Pd", "Pd", "Pd", "Pd", "Pd", "Sn", "Pd", "Sn", "Pd", "Sn", "Pd", "Sn"], "cartesian_positions_angstrom": [[1.645, 2.044, -15.174], [-2.319, 9.799, -15.073], [3.638, 3.942, -15.073], [-7.061, 10.729, -15.061], [-5.154, 12.636, -15.06], [0.657, 6.92, -15.062], [-4.257, 7.916, -14.895], [-1.24, 5.003, -15.118], [-0.823, 2.604, -13.879], [-3.682, 5.492, -13.745], [-9.336, 11.126, -13.772], [-6.716, 8.254, -13.72], [-1.773, 7.442, -13.71], [1.31, 4.404, -13.648], [-4.869, 10.301, -13.329], [-8.44, 13.988, -13.271], [-6.632, 12.282, -13.158], [-0.043, 6.125, -12.719], [0.988, 1.438, -12.323], [-3.479, 8.547, -12.394], [-0.363, 3.887, -11.493], [-1.384, 9.114, -11.427], [-5.63, 8.209, -11.35], [-2.285, 6.137, -11.335], [-2.764, 3.81, -11.271], [2.81, 3.485, -11.206], [-9.599, 10.228, -11.242], [-6.741, 11.065, -11.114], [-3.893, 10.359, -10.561], [-7.709, 13.058, -10.209], [-0.049, 1.846, -10.225], [-7.754, 8.956, -10.224], [0.043, 5.791, -10.06], [-3.728, 7.683, -9.372], [-5.894, 5.946, -9.122], [-3.819, 4.533, -9.17], [-5.658, 9.654, -9.044], [-9.648, 13.391, -8.875], [-1.912, 5.933, -8.789], [1.983, 5.639, -8.77], [-5.761, 13.398, -8.798], [-5.766, 7.75, -7.584], [-1.951, 7.869, -7.482], [-1.918, 3.836, -7.512], [-5.762, 11.46, -7.498], [-9.594, 11.494, -7.476], [1.948, 3.734, -7.44], [-7.68, 7.695, -6.15], [-7.677, 11.526, -6.12], [-3.837, 3.866, -6.127], [-3.886, 7.714, -6.127], [-11.514, 11.523, -6.108], [0.006, 3.845, -6.12], [-7.693, 9.616, -4.76], [-7.693, 13.462, -4.76], [-3.846, 5.77, -4.76], [-3.846, 9.616, -4.76], [0.0, 1.923, -4.76], [0.0, 5.77, -4.76], [-5.77, 5.77, -3.4], [-5.77, 9.616, -3.4], [-1.923, 1.923, -3.4], [-1.923, 5.77, -3.4], [-9.616, 9.616, -3.4], [-9.616, 13.462, -3.4], [-5.77, 7.693, -2.04], [-5.77, 11.539, -2.04], [-1.923, 3.846, -2.04], [-1.923, 7.693, -2.04], [-9.616, 11.539, -2.04], [1.923, 3.846, -2.04], [-3.846, 3.846, -0.68], [-3.846, 7.693, -0.68], [-11.539, 11.539, -0.68], [0.0, 3.846, -0.68], [-7.693, 7.693, -0.68], [-7.693, 11.539, -0.68], [-3.846, 5.77, 0.68], [-3.846, 9.616, 0.68], [0.0, 1.923, 0.68], [0.0, 5.77, 0.68], [-7.693, 9.616, 0.68], [-7.693, 13.462, 0.68], [-1.923, 1.923, 2.04], [-1.923, 5.77, 2.04], [-9.616, 9.616, 2.04], [-9.616, 13.462, 2.04], [-5.77, 5.77, 2.04], [-5.77, 9.616, 2.04], [-1.923, 3.846, 3.4], [-1.923, 7.693, 3.4], [-9.616, 11.539, 3.4], [1.923, 3.846, 3.4], [-5.77, 7.693, 3.4], [-5.77, 11.539, 3.4], [-11.539, 11.539, 4.76], [0.0, 3.846, 4.76], [-7.693, 7.693, 4.76], [-7.693, 11.539, 4.76], [-3.846, 3.846, 4.76], [-3.846, 7.693, 4.76], [-0.015, 1.929, 6.098], [-0.022, 5.779, 6.149], [-7.722, 9.615, 6.092], [-7.692, 13.452, 6.123], [-3.806, 5.766, 6.129], [-3.837, 9.615, 6.154], [1.897, 1.918, 7.443], [-1.919, 1.967, 7.472], [-5.831, 9.604, 7.458], [-5.763, 13.442, 7.489], [-5.706, 5.773, 7.501], [-1.928, 5.753, 7.576], [1.954, 3.866, 8.749], [-9.668, 11.539, 8.808], [-5.786, 11.507, 8.84], [-5.768, 7.707, 8.844], [-1.893, 7.721, 8.897], [-1.874, 3.812, 8.956], [-3.895, 10.819, 10.091], [-3.839, 8.401, 10.107], [-7.75, 11.544, 10.141], [-7.747, 15.168, 10.146], [0.212, 3.894, 10.287], [-0.035, 7.653, 10.354], [-5.903, 7.912, 11.337], [-1.851, 3.732, 11.521], [-7.692, 9.603, 11.522], [-2.092, 7.528, 11.572], [-8.153, 13.374, 11.649], [-5.648, 11.846, 11.65], [0.039, 5.713, 11.809], [-9.723, 11.049, 11.903], [1.029, 2.381, 11.971], [-4.019, 5.707, 12.106], [-0.821, 0.904, 12.161], [-3.776, 9.643, 12.345], [-7.712, 11.518, 13.287], [-1.952, 5.492, 13.268], [-4.672, 7.663, 13.423], [-6.406, 9.563, 13.602], [-0.176, 3.621, 13.7], [-9.518, 12.914, 13.996], [-1.62, 8.618, 14.088], [1.456, 5.872, 14.163], [-7.396, 14.63, 14.205], [-4.507, 11.623, 14.161], [-8.721, 10.262, 15.31], [-3.982, 9.143, 15.274], [-2.932, 4.442, 15.304], [-0.983, 6.295, 15.336], [-6.863, 12.204, 15.443], [-5.926, 7.268, 15.429], [-0.132, 1.59, 15.64], [1.804, 3.54, 15.647], [-4.49, 11.631, 16.903], [-6.385, 9.693, 16.87], [-7.278, 14.537, 16.992], [-9.226, 12.614, 16.961], [1.326, 5.912, 17.006], [-0.611, 3.981, 16.935], [-1.557, 8.74, 16.853], [-3.476, 6.811, 16.828], [-5.95, 7.284, 18.358], [-4.015, 9.203, 18.244], [-8.712, 10.204, 18.325], [-6.816, 12.145, 18.413], [-0.092, 1.529, 18.429], [1.845, 3.453, 18.426], [-3.029, 4.466, 18.33], [-1.106, 6.377, 18.304], [-6.366, 9.749, 19.808], [-4.454, 11.66, 19.777], [-9.229, 12.58, 19.8], [-7.32, 14.51, 19.852], [-0.582, 3.942, 19.736], [1.329, 5.878, 19.762], [-3.509, 6.865, 19.708], [-1.544, 8.753, 19.776]]}, "structure_relaxed_in_r2scan": {"lattice_angstrom": [[3.846, 3.846, 0.0], [-11.539, 11.539, 0.0], [-2.693, 4.301, 36.338]], "species": ["Pd", "Pd", "Pd", "Pd", "Pd", "Pd", "Pd", "Pd", "Sn", "Sn", "Sn", "Sn", "Pd", "Pd", "Pd", "Si", "Si", "Si", "Pd", "Si", "Pd", "Pd", "Pd", "Pd", "Si", "Pd", "Pd", "Pd", "Pd", "Si", "Si", "Si", "Si", "Pd", "Si", "Pd", "Si", "Si", "Si", "Si", "Si", "Si", "Si", "Si", "Si", "Si", "Si", "Si", "Si", "Si", "Si", "Si", "Si", "Si", "Si", "Si", "Si", "Si", "Si", "Si", "Si", "Si", "Si", "Si", "Si", "Si", "Si", "Si", "Si", "Si", "Si", "Si", "Si", "Si", "Si", "Si", "Si", "Si", "Si", "Si", "Si", "Si", "Si", "Si", "Si", "Si", "Si", "Si", "Si", "Si", "Si", "Si", "Si", "Si", "Si", "Si", "Si", "Si", "Si", "Si", "Si", "Si", "Si", "Si", "Si", "Si", "Si", "Si", "Si", "Si", "Si", "Si", "Si", "Si", "Si", "Si", "Si", "Si", "Si", "Si", "Si", "Si", "Si", "Si", "Si", "Pd", "Pd", "Si", "Pd", "Pd", "Pd", "Pd", "Pd", "Si", "Pd", "Pd", "Pd", "Si", "Si", "Si", "Pd", "Pd", "Pd", "Sn", "Sn", "Sn", "Sn", "Pd", "Pd", "Pd", "Pd", "Pd", "Pd", "Pd", "Pd", "Pd", "Sn", "Pd", "Sn", "Pd", "Sn", "Pd", "Sn", "Pd", "Pd", "Pd", "Pd", "Pd", "Pd", "Pd", "Pd", "Pd", "Sn", "Pd", "Sn", "Pd", "Sn", "Pd", "Sn"], "cartesian_positions_angstrom": [[1.651, 2.034, -15.199], [-2.305, 9.789, -15.06], [3.628, 3.946, -15.104], [-7.084, 10.726, -15.082], [-5.144, 12.608, -15.077], [0.666, 6.905, -15.088], [-4.239, 7.908, -14.908], [-1.22, 4.991, -15.078], [-0.813, 2.576, -13.883], [-3.655, 5.505, -13.741], [-9.351, 11.112, -13.746], [-6.707, 8.251, -13.733], [-1.748, 7.452, -13.665], [1.31, 4.379, -13.645], [-4.9, 10.327, -13.36], [-8.41, 13.954, -13.314], [-6.617, 12.277, -13.156], [0.006, 6.125, -12.716], [1.027, 1.487, -12.324], [-3.44, 8.657, -12.443], [-0.349, 3.884, -11.462], [-1.364, 9.176, -11.421], [-5.592, 8.279, -11.383], [-2.251, 6.125, -11.306], [-2.77, 3.81, -11.253], [2.862, 3.516, -11.265], [-9.555, 10.155, -11.24], [-6.756, 11.068, -11.1], [-3.857, 10.366, -10.56], [-7.718, 13.092, -10.206], [-0.032, 1.816, -10.223], [-7.73, 8.95, -10.184], [-0.002, 5.821, -10.045], [-3.747, 7.658, -9.393], [-5.889, 5.961, -9.11], [-3.809, 4.604, -9.184], [-5.649, 9.681, -9.047], [-9.653, 13.381, -8.86], [-1.908, 5.902, -8.717], [1.976, 5.604, -8.789], [-5.784, 13.431, -8.788], [-5.753, 7.768, -7.586], [-1.964, 7.87, -7.494], [-1.933, 3.795, -7.513], [-5.76, 11.478, -7.501], [-9.602, 11.5, -7.45], [1.937, 3.718, -7.436], [-7.678, 7.698, -6.151], [-7.67, 11.532, -6.117], [-3.846, 3.851, -6.127], [-3.884, 7.719, -6.115], [-11.523, 11.526, -6.099], [-0.007, 3.836, -6.119], [-7.693, 9.616, -4.76], [-7.693, 13.462, -4.76], [-3.846, 5.77, -4.76], [-3.846, 9.616, -4.76], [0.0, 1.923, -4.76], [0.0, 5.77, -4.76], [-5.77, 5.77, -3.4], [-5.77, 9.616, -3.4], [-1.923, 1.923, -3.4], [-1.923, 5.77, -3.4], [-9.616, 9.616, -3.4], [-9.616, 13.462, -3.4], [-5.77, 7.693, -2.04], [-5.77, 11.539, -2.04], [-1.923, 3.846, -2.04], [-1.923, 7.693, -2.04], [-9.616, 11.539, -2.04], [1.923, 3.846, -2.04], [-3.846, 3.846, -0.68], [-3.846, 7.693, -0.68], [-11.539, 11.539, -0.68], [0.0, 3.846, -0.68], [-7.693, 7.693, -0.68], [-7.693, 11.539, -0.68], [-3.846, 5.77, 0.68], [-3.846, 9.616, 0.68], [0.0, 1.923, 0.68], [0.0, 5.77, 0.68], [-7.693, 9.616, 0.68], [-7.693, 13.462, 0.68], [-1.923, 1.923, 2.04], [-1.923, 5.77, 2.04], [-9.616, 9.616, 2.04], [-9.616, 13.462, 2.04], [-5.77, 5.77, 2.04], [-5.77, 9.616, 2.04], [-1.923, 3.846, 3.4], [-1.923, 7.693, 3.4], [-9.616, 11.539, 3.4], [1.923, 3.846, 3.4], [-5.77, 7.693, 3.4], [-5.77, 11.539, 3.4], [-11.539, 11.539, 4.76], [0.0, 3.846, 4.76], [-7.693, 7.693, 4.76], [-7.693, 11.539, 4.76], [-3.846, 3.846, 4.76], [-3.846, 7.693, 4.76], [-0.018, 1.93, 6.103], [-0.017, 5.781, 6.148], [-7.721, 9.617, 6.089], [-7.703, 13.453, 6.119], [-3.81, 5.762, 6.13], [-3.837, 9.613, 6.154], [1.896, 1.924, 7.453], [-1.92, 1.973, 7.483], [-5.831, 9.604, 7.452], [-5.774, 13.457, 7.471], [-5.714, 5.764, 7.506], [-1.923, 5.754, 7.568], [1.973, 3.879, 8.766], [-9.689, 11.54, 8.81], [-5.782, 11.525, 8.81], [-5.772, 7.706, 8.833], [-1.904, 7.703, 8.904], [-1.858, 3.825, 8.948], [-3.906, 10.805, 10.039], [-3.856, 8.427, 10.088], [-7.743, 11.491, 10.103], [-7.743, 15.175, 10.181], [0.238, 3.918, 10.309], [-0.047, 7.661, 10.326], [-5.925, 7.874, 11.314], [-1.852, 3.888, 11.454], [-7.7, 9.583, 11.52], [-2.111, 7.553, 11.578], [-8.136, 13.304, 11.609], [-5.623, 11.826, 11.596], [0.085, 5.772, 11.834], [-9.727, 11.011, 11.903], [1.032, 2.252, 11.87], [-4.019, 5.705, 12.098], [-0.827, 0.85, 12.254], [-3.818, 9.65, 12.329], [-7.702, 11.493, 13.303], [-1.962, 5.472, 13.296], [-4.66, 7.648, 13.413], [-6.41, 9.523, 13.593], [-0.121, 3.564, 13.589], [-9.5, 12.921, 13.974], [-1.617, 8.635, 14.074], [1.483, 5.902, 14.167], [-7.364, 14.615, 14.225], [-4.533, 11.618, 14.155], [-8.693, 10.232, 15.338], [-3.977, 9.14, 15.27], [-2.925, 4.463, 15.329], [-0.965, 6.313, 15.308], [-6.889, 12.202, 15.462], [-5.942, 7.289, 15.415], [-0.109, 1.608, 15.633], [1.817, 3.562, 15.619], [-4.508, 11.633, 16.894], [-6.384, 9.693, 16.929], [-7.249, 14.536, 16.98], [-9.228, 12.628, 16.998], [1.331, 5.932, 16.997], [-0.589, 3.987, 16.952], [-1.561, 8.746, 16.834], [-3.48, 6.819, 16.85], [-5.951, 7.304, 18.321], [-4.006, 9.228, 18.249], [-8.702, 10.192, 18.354], [-6.817, 12.139, 18.413], [-0.076, 1.531, 18.42], [1.862, 3.456, 18.405], [-3.042, 4.479, 18.331], [-1.115, 6.37, 18.291], [-6.342, 9.756, 19.833], [-4.441, 11.672, 19.784], [-9.219, 12.59, 19.815], [-7.32, 14.522, 19.832], [-0.586, 3.934, 19.742], [1.321, 5.886, 19.733], [-3.527, 6.89, 19.711], [-1.552, 8.756, 19.732]]}}, {"contact_face": "(100)", "contact_strains_percent": [-3.9, -3.9], "area_angstrom2": 59.2, "formula": "Pd47Si68Sn12", "electron_barrier_eV": 0.48, "hole_barrier_eV": 0.64, "interface_energy_J_per_m2": -0.12, "rough_electron_barriers_at_the_semiconductors_upper_and_lower_faces_from_the_field_in_its_middle_eV": [0.59, 0.38], "depth_of_the_deepest_atom_whose_bonding_differs_from_the_bulks_angstrom": 5.4, "k_mesh": [4, 4, 1], "largest_force_eV_per_angstrom": 0.103, "relaxation_settled": true, "thickest_mixed_layer_angstrom": 1.4, "contact_atoms": 59, "contact_atoms_over_3.6_angstrom_from_the_semiconductors": 36, "structure_from_the_learned_potential": {"lattice_angstrom": [[7.693, 0.0, 0.0], [0.0, 7.693, 0.0], [3.788, 3.798, 37.684]], "species": ["Sn", "Sn", "Sn", "Pd", "Pd", "Sn", "Pd", "Pd", "Pd", "Pd", "Pd", "Pd", "Pd", "Pd", "Pd", "Pd", "Si", "Si", "Si", "Si", "Pd", "Si", "Si", "Pd", "Si", "Si", "Si", "Si", "Si", "Si", "Si", "Si", "Si", "Si", "Si", "Si", "Si", "Si", "Si", "Si", "Si", "Si", "Si", "Si", "Si", "Si", "Si", "Si", "Si", "Si", "Si", "Si", "Si", "Si", "Si", "Si", "Si", "Si", "Si", "Si", "Si", "Si", "Si", "Si", "Si", "Si", "Si", "Si", "Si", "Si", "Si", "Si", "Si", "Si", "Si", "Si", "Si", "Si", "Si", "Si", "Si", "Si", "Pd", "Si", "Si", "Si", "Si", "Pd", "Pd", "Pd", "Pd", "Pd", "Pd", "Pd", "Pd", "Pd", "Pd", "Pd", "Pd", "Sn", "Sn", "Sn", "Sn", "Pd", "Pd", "Pd", "Pd", "Pd", "Pd", "Pd", "Pd", "Pd", "Sn", "Pd", "Sn", "Pd", "Sn", "Pd", "Sn", "Pd", "Pd", "Pd", "Pd", "Pd", "Pd", "Pd", "Pd"], "cartesian_positions_angstrom": [[1.93, 1.958, -15.458], [5.775, 1.967, -15.437], [1.927, 5.83, -15.352], [7.682, 3.949, -15.445], [3.869, 3.954, -15.444], [5.778, 5.813, -15.328], [0.011, 7.673, -15.414], [3.846, 7.667, -15.413], [3.819, 1.948, -13.439], [0.04, 1.948, -13.436], [1.93, 3.949, -13.379], [5.776, 3.842, -13.282], [5.776, 0.085, -13.249], [1.93, 7.697, -13.154], [7.658, 5.821, -13.092], [3.894, 5.821, -13.086], [0.069, 3.779, -11.846], [3.794, 3.776, -11.844], [7.635, 0.141, -11.741], [3.919, 0.143, -11.739], [1.929, 2.155, -11.268], [3.856, 5.784, -10.406], [7.688, 5.783, -10.404], [5.78, 3.683, -10.434], [7.552, 1.846, -10.104], [4.0, 1.848, -10.101], [5.771, 5.822, -8.964], [1.926, 5.739, -9.008], [1.929, 1.931, -8.807], [5.777, 1.908, -8.608], [1.926, 7.634, -7.555], [1.924, 3.884, -7.522], [5.772, 3.946, -7.448], [5.772, 7.613, -7.416], [3.829, 3.865, -6.121], [3.816, -0.018, -6.125], [0.02, 3.866, -6.12], [0.035, -0.018, -6.125], [3.846, 5.77, -4.76], [3.846, 1.923, -4.76], [0.0, 5.77, -4.76], [0.0, 1.923, -4.76], [5.77, 1.923, -3.4], [5.77, 5.77, -3.4], [1.923, 1.923, -3.4], [1.923, 5.77, -3.4], [5.77, 3.846, -2.04], [5.77, 7.693, -2.04], [1.923, 3.846, -2.04], [1.923, 7.693, -2.04], [0.0, 0.0, -0.68], [0.0, 3.846, -0.68], [3.846, 0.0, -0.68], [3.846, 3.846, -0.68], [0.0, 1.923, 0.68], [0.0, 5.77, 0.68], [3.846, 1.923, 0.68], [3.846, 5.77, 0.68], [1.923, 5.77, 2.04], [1.923, 1.923, 2.04], [5.77, 5.77, 2.04], [5.77, 1.923, 2.04], [1.923, 7.693, 3.4], [1.923, 3.846, 3.4], [5.77, 7.693, 3.4], [5.77, 3.846, 3.4], [3.846, 3.846, 4.76], [3.846, 0.0, 4.76], [0.0, 3.846, 4.76], [0.0, 0.0, 4.76], [3.834, 5.769, 6.135], [3.857, 1.922, 6.123], [7.687, 5.769, 6.151], [7.71, 1.923, 6.074], [5.846, 1.919, 7.464], [1.877, 1.921, 7.474], [5.745, 5.766, 7.507], [1.926, 5.767, 7.522], [1.892, 7.695, 8.896], [5.775, 7.674, 8.895], [5.774, 3.855, 8.895], [1.895, 3.838, 8.896], [3.904, 1.919, 8.946], [7.676, 3.818, 10.308], [7.675, 0.02, 10.31], [3.809, 7.626, 10.371], [3.809, 3.904, 10.373], [5.754, 7.218, 11.648], [5.754, 4.307, 11.649], [0.406, 5.764, 11.654], [1.882, 3.394, 11.698], [7.24, 1.917, 11.686], [1.882, 0.438, 11.7], [4.246, 1.917, 11.725], [3.378, 5.764, 11.758], [7.633, 3.85, 13.805], [7.63, 7.68, 13.805], [3.8, 3.838, 13.82], [3.803, -0.001, 13.822], [5.711, 5.763, 13.966], [1.868, 1.916, 13.982], [5.723, 1.919, 13.99], [1.861, 5.766, 14.004], [1.868, 3.835, 15.991], [3.797, 1.918, 15.99], [1.868, 0.002, 15.995], [3.789, 5.765, 15.986], [5.716, 3.849, 15.995], [7.634, 1.919, 15.986], [5.717, -0.012, 15.994], [7.64, 5.765, 15.989], [3.788, 3.849, 18.077], [1.87, 1.917, 18.1], [3.796, -0.013, 18.078], [1.87, 5.765, 18.104], [7.643, 3.849, 18.079], [5.717, 1.919, 18.092], [7.635, -0.013, 18.08], [5.716, 5.763, 18.11], [1.871, 3.836, 20.193], [3.794, 1.921, 20.15], [1.872, 0.001, 20.168], [3.793, 5.762, 20.188], [5.718, 3.834, 20.175], [7.642, 1.921, 20.148], [5.718, 0.004, 20.183], [7.642, 5.762, 20.192]]}, "structure_relaxed_in_r2scan": {"lattice_angstrom": [[7.693, 0.0, 0.0], [0.0, 7.693, 0.0], [3.795, 3.793, 37.652]], "species": ["Sn", "Sn", "Sn", "Pd", "Pd", "Sn", "Pd", "Pd", "Pd", "Pd", "Pd", "Pd", "Pd", "Pd", "Pd", "Pd", "Si", "Si", "Si", "Si", "Pd", "Si", "Si", "Pd", "Si", "Si", "Si", "Si", "Si", "Si", "Si", "Si", "Si", "Si", "Si", "Si", "Si", "Si", "Si", "Si", "Si", "Si", "Si", "Si", "Si", "Si", "Si", "Si", "Si", "Si", "Si", "Si", "Si", "Si", "Si", "Si", "Si", "Si", "Si", "Si", "Si", "Si", "Si", "Si", "Si", "Si", "Si", "Si", "Si", "Si", "Si", "Si", "Si", "Si", "Si", "Si", "Si", "Si", "Si", "Si", "Si", "Si", "Pd", "Si", "Si", "Si", "Si", "Pd", "Pd", "Pd", "Pd", "Pd", "Pd", "Pd", "Pd", "Pd", "Pd", "Pd", "Pd", "Sn", "Sn", "Sn", "Sn", "Pd", "Pd", "Pd", "Pd", "Pd", "Pd", "Pd", "Pd", "Pd", "Sn", "Pd", "Sn", "Pd", "Sn", "Pd", "Sn", "Pd", "Pd", "Pd", "Pd", "Pd", "Pd", "Pd", "Pd"], "cartesian_positions_angstrom": [[1.931, 1.969, -15.392], [5.774, 1.956, -15.38], [1.927, 5.81, -15.327], [7.66, 3.932, -15.415], [3.891, 3.937, -15.413], [5.778, 5.832, -15.323], [0.04, 7.694, -15.388], [3.818, 7.69, -15.386], [3.912, 1.971, -13.346], [-0.054, 1.97, -13.347], [1.929, 3.893, -13.386], [5.776, 3.95, -13.23], [5.776, 0.007, -13.232], [1.929, 7.805, -13.127], [7.738, 5.832, -13.116], [3.814, 5.831, -13.115], [0.078, 3.828, -11.799], [3.781, 3.828, -11.798], [7.634, 0.097, -11.735], [3.917, 0.097, -11.735], [1.928, 2.253, -11.2], [3.834, 5.796, -10.412], [7.712, 5.796, -10.413], [5.778, 3.567, -10.405], [7.571, 1.796, -10.126], [3.979, 1.798, -10.128], [5.773, 5.788, -9.002], [1.927, 5.761, -9.001], [1.928, 1.922, -8.799], [5.774, 1.889, -8.622], [1.925, 7.636, -7.548], [1.925, 3.887, -7.534], [5.772, 3.932, -7.466], [5.772, 7.581, -7.451], [3.83, 3.867, -6.131], [3.823, -0.02, -6.13], [0.02, 3.866, -6.13], [0.027, -0.019, -6.13], [3.846, 5.77, -4.76], [3.846, 1.923, -4.76], [0.0, 5.77, -4.76], [0.0, 1.923, -4.76], [5.77, 1.923, -3.4], [5.77, 5.77, -3.4], [1.923, 1.923, -3.4], [1.923, 5.77, -3.4], [5.77, 3.846, -2.04], [5.77, 7.693, -2.04], [1.923, 3.846, -2.04], [1.923, 7.693, -2.04], [0.0, 0.0, -0.68], [0.0, 3.846, -0.68], [3.846, 0.0, -0.68], [3.846, 3.846, -0.68], [0.0, 1.923, 0.68], [0.0, 5.77, 0.68], [3.846, 1.923, 0.68], [3.846, 5.77, 0.68], [1.923, 5.77, 2.04], [1.923, 1.923, 2.04], [5.77, 5.77, 2.04], [5.77, 1.923, 2.04], [1.923, 7.693, 3.4], [1.923, 3.846, 3.4], [5.77, 7.693, 3.4], [5.77, 3.846, 3.4], [3.846, 3.846, 4.76], [3.846, 0.0, 4.76], [0.0, 3.846, 4.76], [0.0, 0.0, 4.76], [3.833, 5.769, 6.149], [3.859, 1.923, 6.124], [7.696, 5.77, 6.156], [7.689, 1.923, 6.082], [5.843, 1.923, 7.495], [1.859, 1.921, 7.462], [5.758, 5.769, 7.516], [1.922, 5.768, 7.548], [1.876, 7.705, 8.902], [5.786, 7.668, 8.907], [5.786, 3.87, 8.907], [1.876, 3.829, 8.901], [3.857, 1.912, 8.89], [7.679, 3.822, 10.297], [7.678, 0.016, 10.297], [3.827, 7.614, 10.324], [3.827, 3.913, 10.32], [5.762, 7.238, 11.65], [5.762, 4.292, 11.649], [0.406, 5.766, 11.627], [1.908, 3.403, 11.667], [7.274, 1.919, 11.667], [1.907, 0.434, 11.667], [4.247, 1.918, 11.672], [3.412, 5.764, 11.708], [7.653, 3.85, 13.802], [7.654, 7.68, 13.806], [3.809, 3.831, 13.809], [3.808, 0.006, 13.812], [5.72, 5.764, 13.926], [1.875, 1.918, 13.932], [5.734, 1.92, 13.925], [1.88, 5.764, 13.938], [1.881, 3.855, 15.953], [3.789, 1.92, 15.968], [1.881, -0.019, 15.961], [3.825, 5.764, 15.957], [5.73, 3.827, 15.963], [7.668, 1.92, 15.964], [5.729, 0.01, 15.952], [7.632, 5.764, 15.957], [3.788, 3.85, 18.064], [1.876, 1.909, 18.068], [3.816, -0.014, 18.057], [1.881, 5.769, 18.081], [7.662, 3.854, 18.065], [5.728, 1.925, 18.084], [7.634, -0.018, 18.058], [5.724, 5.753, 18.083], [1.878, 3.92, 20.196], [3.723, 1.921, 20.155], [1.878, -0.08, 20.151], [3.875, 5.767, 20.193], [5.724, 3.76, 20.166], [7.725, 1.922, 20.155], [5.725, 0.08, 20.185], [7.576, 5.766, 20.196]]}}, {"contact_face": "(100)", "contact_strains_percent": [-3.9, -3.9], "area_angstrom2": 74.0, "formula": "Pd58Si83Sn15", "electron_barrier_eV": 0.53, "hole_barrier_eV": 0.59, "interface_energy_J_per_m2": 0.07, "rough_electron_barriers_at_the_semiconductors_upper_and_lower_faces_from_the_field_in_its_middle_eV": [0.6, 0.46], "depth_of_the_deepest_atom_whose_bonding_differs_from_the_bulks_angstrom": 5.5, "k_mesh": [4, 4, 1], "largest_force_eV_per_angstrom": 0.052, "relaxation_settled": true, "thickest_mixed_layer_angstrom": 3.8, "contact_atoms": 73, "contact_atoms_over_3.6_angstrom_from_the_semiconductors": 32, "structure_from_the_learned_potential": {"lattice_angstrom": [[3.846, 7.693, 0.0], [-7.693, 3.846, 0.0], [4.47, -0.168, 37.099]], "species": ["Sn", "Sn", "Sn", "Sn", "Sn", "Pd", "Pd", "Pd", "Pd", "Pd", "Si", "Pd", "Pd", "Pd", "Si", "Si", "Pd", "Pd", "Si", "Pd", "Pd", "Si", "Pd", "Si", "Si", "Si", "Pd", "Pd", "Pd", "Si", "Si", "Pd", "Si", "Si", "Si", "Si", "Si", "Si", "Si", "Si", "Si", "Si", "Si", "Si", "Si", "Si", "Si", "Si", "Si", "Si", "Si", "Si", "Si", "Si", "Si", "Si", "Si", "Si", "Si", "Si", "Si", "Si", "Si", "Si", "Si", "Si", "Si", "Si", "Si", "Si", "Si", "Si", "Si", "Si", "Si", "Si", "Si", "Si", "Si", "Si", "Si", "Si", "Si", "Si", "Si", "Si", "Si", "Si", "Si", "Si", "Si", "Si", "Si", "Si", "Si", "Si", "Si", "Si", "Si", "Pd", "Pd", "Pd", "Si", "Pd", "Pd", "Pd", "Si", "Si", "Pd", "Si", "Si", "Si", "Pd", "Pd", "Pd", "Pd", "Pd", "Pd", "Pd", "Pd", "Pd", "Sn", "Sn", "Sn", "Sn", "Sn", "Pd", "Pd", "Pd", "Pd", "Pd", "Pd", "Pd", "Pd", "Pd", "Pd", "Pd", "Pd", "Pd", "Pd", "Pd", "Sn", "Sn", "Sn", "Sn", "Sn", "Pd", "Pd", "Pd", "Pd", "Pd", "Pd", "Pd", "Pd", "Pd", "Pd"], "cartesian_positions_angstrom": [[-2.156, 2.575, -14.292], [-4.322, 5.789, -14.161], [1.249, 4.875, -14.161], [-1.39, 8.052, -14.437], [-7.456, 3.279, -14.092], [-4.77, 2.994, -13.837], [1.335, 7.596, -13.807], [0.472, 2.321, -13.79], [-1.496, 5.286, -13.952], [2.783, 5.606, -12.078], [-4.727, 4.179, -11.746], [-2.736, 2.336, -11.53], [-1.0, 7.441, -12.051], [-2.596, 5.266, -11.357], [-0.732, 3.783, -12.173], [-3.297, 7.694, -11.463], [-2.081, 9.869, -11.35], [-0.139, 0.551, -11.564], [1.38, 7.564, -11.431], [-5.37, 6.478, -11.652], [0.23, 5.51, -10.588], [-3.936, 10.365, -9.858], [-4.098, 3.838, -9.435], [-1.617, 5.64, -9.065], [-2.143, 2.054, -9.056], [-1.852, 9.634, -8.912], [-3.71, 6.795, -9.245], [0.012, 8.115, -9.487], [-0.152, 2.85, -10.13], [-5.822, 5.759, -9.175], [1.816, 5.647, -8.879], [-0.107, 0.865, -8.326], [-1.886, 3.846, -7.531], [-1.924, 7.642, -7.618], [-5.681, 3.792, -7.483], [-0.093, 7.688, -6.09], [-3.786, 3.876, -6.103], [-3.826, 7.687, -6.148], [-7.74, 3.851, -6.098], [0.041, 3.818, -6.15], [1.67, 7.591, -7.576], [-5.713, 7.58, -7.555], [0.0, 9.616, -4.76], [-3.846, 5.77, -4.76], [-3.846, 9.616, -4.76], [0.0, 1.923, -4.76], [0.0, 5.77, -4.76], [1.923, 5.77, -3.4], [-1.923, 1.923, -3.4], [-1.923, 5.77, -3.4], [-1.923, 9.616, -3.4], [-5.77, 5.77, -3.4], [1.923, 7.693, -2.04], [-1.923, 3.846, -2.04], [-1.923, 7.693, -2.04], [-5.77, 3.846, -2.04], [-5.77, 7.693, -2.04], [-3.846, 7.693, -0.68], [-7.693, 3.846, -0.68], [0.0, 3.846, -0.68], [0.0, 7.693, -0.68], [-3.846, 3.846, -0.68], [-3.846, 9.616, 0.68], [0.0, 1.923, 0.68], [0.0, 5.77, 0.68], [0.0, 9.616, 0.68], [-3.846, 5.77, 0.68], [-1.923, 5.77, 2.04], [-1.923, 9.616, 2.04], [-5.77, 5.77, 2.04], [1.923, 5.77, 2.04], [-1.923, 1.923, 2.04], [-1.923, 7.693, 3.4], [-5.77, 3.846, 3.4], [-5.77, 7.693, 3.4], [1.923, 7.693, 3.4], [-1.923, 3.846, 3.4], [0.0, 3.846, 4.76], [0.0, 7.693, 4.76], [-3.846, 3.846, 4.76], [-3.846, 7.693, 4.76], [-3.846, 11.539, 4.76], [0.045, 5.78, 6.127], [-0.021, 9.605, 6.14], [-3.785, 5.779, 6.101], [-3.879, 9.605, 6.166], [-0.071, 1.922, 6.085], [-5.788, 5.875, 7.309], [-1.842, 5.766, 7.479], [-1.938, 9.593, 7.523], [-1.953, 1.906, 7.534], [1.909, 5.77, 7.596], [-5.837, 4.004, 8.669], [-1.885, 3.863, 8.856], [-1.906, 7.625, 8.925], [1.557, 3.723, 8.876], [1.812, 7.77, 9.047], [-4.018, 7.142, 9.885], [-3.897, 4.37, 9.986], [2.75, 5.642, 10.022], [-0.24, 2.75, 10.115], [-1.533, 9.827, 10.202], [-7.538, 4.079, 10.284], [-0.078, 7.325, 10.424], [-3.91, 5.878, 11.894], [2.234, 8.511, 11.876], [0.028, 9.16, 11.965], [-1.307, 5.787, 12.013], [-2.32, 3.584, 12.073], [0.153, 3.715, 12.202], [-4.576, 8.227, 12.146], [-4.97, 3.616, 12.205], [-2.07, 7.974, 12.333], [-3.473, 10.377, 12.268], [1.169, 5.834, 12.395], [-6.632, 5.394, 12.433], [0.426, 8.199, 14.156], [-2.435, 5.827, 14.292], [-0.38, 2.889, 14.432], [-4.782, 8.988, 14.479], [-5.742, 3.559, 14.515], [3.109, 7.87, 14.519], [-5.251, 6.285, 14.645], [-3.048, 3.189, 14.731], [0.177, 5.523, 14.847], [-2.182, 8.556, 14.876], [-6.858, 5.131, 16.655], [-1.46, 4.349, 16.706], [-3.743, 7.413, 16.721], [1.673, 6.689, 16.689], [-0.66, 9.74, 16.721], [-4.156, 4.76, 16.647], [1.278, 3.952, 16.69], [-1.036, 7.028, 16.754], [-3.369, 10.141, 16.75], [-1.834, 1.648, 16.647], [-5.636, 3.609, 18.788], [-0.286, 2.844, 18.779], [-2.611, 5.861, 18.841], [-4.921, 8.965, 18.815], [0.489, 8.211, 18.805], [-5.28, 6.283, 18.82], [0.088, 5.502, 18.811], [-2.215, 8.586, 18.819], [3.185, 7.826, 18.793], [-2.969, 3.211, 18.798], [-6.827, 5.127, 20.83], [-1.446, 4.382, 21.042], [-3.734, 7.432, 20.92], [1.618, 6.664, 20.892], [-0.661, 9.75, 20.934], [-4.122, 4.715, 20.987], [1.232, 3.99, 20.94], [-1.054, 7.051, 20.925], [-3.337, 10.113, 20.889], [-1.849, 1.729, 20.871]]}, "structure_relaxed_in_r2scan": {"lattice_angstrom": [[3.846, 7.693, 0.0], [-7.693, 3.846, 0.0], [4.533, -0.159, 37.044]], "species": ["Sn", "Sn", "Sn", "Sn", "Sn", "Pd", "Pd", "Pd", "Pd", "Pd", "Si", "Pd", "Pd", "Pd", "Si", "Si", "Pd", "Pd", "Si", "Pd", "Pd", "Si", "Pd", "Si", "Si", "Si", "Pd", "Pd", "Pd", "Si", "Si", "Pd", "Si", "Si", "Si", "Si", "Si", "Si", "Si", "Si", "Si", "Si", "Si", "Si", "Si", "Si", "Si", "Si", "Si", "Si", "Si", "Si", "Si", "Si", "Si", "Si", "Si", "Si", "Si", "Si", "Si", "Si", "Si", "Si", "Si", "Si", "Si", "Si", "Si", "Si", "Si", "Si", "Si", "Si", "Si", "Si", "Si", "Si", "Si", "Si", "Si", "Si", "Si", "Si", "Si", "Si", "Si", "Si", "Si", "Si", "Si", "Si", "Si", "Si", "Si", "Si", "Si", "Si", "Si", "Pd", "Pd", "Pd", "Si", "Pd", "Pd", "Pd", "Si", "Si", "Pd", "Si", "Si", "Si", "Pd", "Pd", "Pd", "Pd", "Pd", "Pd", "Pd", "Pd", "Pd", "Sn", "Sn", "Sn", "Sn", "Sn", "Pd", "Pd", "Pd", "Pd", "Pd", "Pd", "Pd", "Pd", "Pd", "Pd", "Pd", "Pd", "Pd", "Pd", "Pd", "Sn", "Sn", "Sn", "Sn", "Sn", "Pd", "Pd", "Pd", "Pd", "Pd", "Pd", "Pd", "Pd", "Pd", "Pd"], "cartesian_positions_angstrom": [[-2.201, 2.58, -14.304], [-4.39, 5.832, -14.163], [1.182, 4.879, -14.136], [-1.434, 8.071, -14.42], [-7.489, 3.301, -14.144], [-4.815, 3.018, -13.89], [1.327, 7.6, -13.881], [0.4, 2.315, -13.803], [-1.585, 5.288, -14.01], [2.763, 5.532, -12.05], [-4.782, 4.159, -11.743], [-2.741, 2.311, -11.57], [-1.008, 7.309, -12.076], [-2.608, 5.216, -11.291], [-0.792, 3.881, -12.188], [-3.3, 7.636, -11.411], [-2.012, 9.779, -11.358], [-0.145, 0.432, -11.608], [1.366, 7.534, -11.492], [-5.381, 6.47, -11.675], [0.265, 5.473, -10.518], [-3.931, 10.274, -9.898], [-4.079, 3.748, -9.431], [-1.563, 5.648, -9.007], [-2.116, 2.046, -9.081], [-1.855, 9.622, -8.878], [-3.714, 6.718, -9.193], [0.04, 8.151, -9.544], [-0.166, 2.723, -10.285], [-5.845, 5.74, -9.212], [1.828, 5.666, -8.774], [-0.111, 0.822, -8.354], [-1.902, 3.842, -7.533], [-1.894, 7.624, -7.601], [-5.684, 3.807, -7.494], [-0.091, 7.696, -6.072], [-3.802, 3.881, -6.1], [-3.826, 7.686, -6.155], [-7.76, 3.853, -6.095], [0.036, 3.81, -6.154], [1.672, 7.621, -7.542], [-5.715, 7.553, -7.551], [0.0, 9.616, -4.76], [-3.846, 5.77, -4.76], [-3.846, 9.616, -4.76], [0.0, 1.923, -4.76], [0.0, 5.77, -4.76], [1.923, 5.77, -3.4], [-1.923, 1.923, -3.4], [-1.923, 5.77, -3.4], [-1.923, 9.616, -3.4], [-5.77, 5.77, -3.4], [1.923, 7.693, -2.04], [-1.923, 3.846, -2.04], [-1.923, 7.693, -2.04], [-5.77, 3.846, -2.04], [-5.77, 7.693, -2.04], [-3.846, 7.693, -0.68], [-7.693, 3.846, -0.68], [0.0, 3.846, -0.68], [0.0, 7.693, -0.68], [-3.846, 3.846, -0.68], [-3.846, 9.616, 0.68], [0.0, 1.923, 0.68], [0.0, 5.77, 0.68], [0.0, 9.616, 0.68], [-3.846, 5.77, 0.68], [-1.923, 5.77, 2.04], [-1.923, 9.616, 2.04], [-5.77, 5.77, 2.04], [1.923, 5.77, 2.04], [-1.923, 1.923, 2.04], [-1.923, 7.693, 3.4], [-5.77, 3.846, 3.4], [-5.77, 7.693, 3.4], [1.923, 7.693, 3.4], [-1.923, 3.846, 3.4], [0.0, 3.846, 4.76], [0.0, 7.693, 4.76], [-3.846, 3.846, 4.76], [-3.846, 7.693, 4.76], [-3.846, 11.539, 4.76], [0.062, 5.788, 6.12], [-0.027, 9.609, 6.127], [-3.786, 5.781, 6.118], [-3.869, 9.603, 6.165], [-0.063, 1.917, 6.095], [-5.789, 5.821, 7.35], [-1.816, 5.801, 7.475], [-1.925, 9.592, 7.526], [-1.97, 1.922, 7.517], [1.924, 5.732, 7.583], [-5.851, 3.948, 8.733], [-1.856, 3.887, 8.818], [-1.92, 7.673, 8.933], [1.541, 3.713, 8.884], [1.842, 7.776, 9.025], [-4.006, 7.111, 9.921], [-3.858, 4.514, 9.93], [2.561, 5.616, 10.056], [-0.264, 2.759, 10.133], [-1.041, 9.856, 10.199], [-7.578, 4.065, 10.286], [-0.035, 7.174, 10.325], [-4.021, 5.826, 12.013], [2.172, 8.412, 11.869], [-0.067, 8.79, 12.137], [-1.495, 5.705, 12.253], [-2.533, 3.452, 11.824], [-0.046, 3.66, 12.288], [-4.729, 8.193, 12.196], [-5.07, 3.58, 12.163], [-2.275, 7.892, 11.753], [-3.499, 10.305, 12.234], [1.049, 5.797, 12.448], [-6.749, 5.341, 12.435], [0.558, 8.229, 14.382], [-2.53, 5.902, 14.485], [-0.32, 2.848, 14.581], [-4.799, 9.0, 14.55], [-5.704, 3.574, 14.506], [3.182, 7.852, 14.543], [-5.268, 6.314, 14.606], [-2.993, 3.236, 14.635], [0.132, 5.519, 14.869], [-2.161, 8.58, 14.579], [-6.822, 5.14, 16.654], [-1.453, 4.366, 16.692], [-3.71, 7.449, 16.668], [1.681, 6.712, 16.682], [-0.642, 9.753, 16.581], [-4.142, 4.778, 16.627], [1.311, 3.971, 16.69], [-1.04, 7.096, 16.671], [-3.34, 10.153, 16.691], [-1.806, 1.675, 16.679], [-5.61, 3.589, 18.732], [-0.252, 2.884, 18.764], [-2.572, 5.876, 18.787], [-4.897, 8.982, 18.788], [0.466, 8.233, 18.776], [-5.247, 6.297, 18.788], [0.11, 5.541, 18.744], [-2.209, 8.602, 18.758], [3.199, 7.849, 18.749], [-2.963, 3.21, 18.746], [-6.804, 5.134, 20.782], [-1.426, 4.419, 20.99], [-3.721, 7.444, 20.873], [1.64, 6.688, 20.849], [-0.657, 9.759, 20.908], [-4.101, 4.725, 20.909], [1.243, 4.021, 20.912], [-1.051, 7.07, 20.888], [-3.322, 10.127, 20.84], [-1.827, 1.754, 20.82]]}}], "notes_on_the_results": {"notes": ["in 3 of its 4 cells the two crystals have mixed, so the interface isn't abrupt: the barrier there is that of the mixed layer found, and not of the contact's own crystal and face, and the interface energy includes the heat of that reaction, as far as this thin cell and short search let it go", "the search could add or remove atoms at the chemical potentials given, as if from a reservoir, and the interface energy includes what that gained; had the two crystals been their only source, with pure elements left over, the same cells would give 0.42 J/m², or less if those elements reacted in turn"]}, "run_times": ["structure search with the learned potential PET-MAD, 4 runs (127 to 179 atoms): 650 to 995 s each on 16 vCPUs (AMD EPYC).", "r²SCAN relaxation in our DFT code, 4 runs (127 to 179 atoms): 167 to 420 s each on 16 vCPUs (AMD EPYC).", "r²SCAN single point in our DFT code (178 atoms): 539 s on 16 vCPUs (AMD EPYC).", "r²SCAN single point in our DFT code, 3 runs (127 to 179 atoms): 195 to 385 s each on 16 vCPUs (AMD EPYC, Intel Xeon)."]}